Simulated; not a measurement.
{"formula": "BaCoNbO5", "space_group": "C2/c", "property": "orbital make-up of the electronic states", "method": {"name": "r²SCAN+U (U = 2.3 eV on Co), with Löwdin's projections of the states", "program": "our DFT code", "known_error": "In our tests on eleven compounds of Cr to Ni, VASP's U, which acts on other orbitals than our DFT code's, gave the d states 1 to 9 points more of the valence edge, in one made the lowest empty state another band's, and moved the d states' centre up by up to 0.4 eV and the anion's p down by up to 0.6 in the five where those were compared, while another choice of orbitals often changes a share by 10 to 60% of itself."}, "notes": ["Our DFT code projects the states on free atoms' orbitals, made orthogonal by Löwdin's method, and our own script averages over energy, so counts and shares are approximate.", "A shell's centre is the mean energy of the middle 80% of its filled states, over all its element's atoms, and its marks are the means around their 10% and 90% points. Its count includes its share of the bonds, so a formally empty shell has one too.", "What a shell has below the lowest energy that is counted, as in the 2s bands of N, O and F, is left out, so its count can be short.", "Energies are from the valence-band top, and states are counted down to −12 eV, or −17 for Ba 5p. A shell may have gaps between its marks, so its centre is a mean and needn't be a level. Weight in a distant band can pull a mark far out, and the centre too.", "The U lowers the filled states of the shell that it acts on and raises the empty ones, so these figures depend on its size.", "The shares of the highest filled and the lowest empty state are means over any states that are degenerate with them. Those within 0.3 eV can differ, since a flatter band nearby can outweigh that state.", "The rest of the states lies in shells that aren't named, such as most elements' outer s, or in no orbital, as between the atoms. Most metals' empty p shells aren't projected on, so their neighbours' counts and shares take in part of that weight.", "The empty d shell of Ba is projected on for the shares, and not for the counts.", "The d shell of Ba is wide enough to take in part of the neighbours' states, so its weight in the filled states can be too high.", "These states are calculated without spin–orbit coupling, which would split Ba 5p.", "The remaining notes are on the crystal's structure and ground state.", "In our tests on oxides, the gap in r²SCAN with a U missed measured ones by 0.5 eV on average, and was about as often too wide as too narrow.", "r²SCAN+U can choose the wrong magnetic order, or give one to a crystal that really has none."], "caution": "The crystal's structure or ground state is in some doubt; see the notes after the results.", "values": {"filled_shells": {"Ba 5p": {"electrons_per_atom": 5.9, "centre_eV": -10.35, "lower_mark_eV": -10.5, "upper_mark_eV": -8.7}, "Co 3d": {"electrons_per_atom": 6.8, "centre_eV": -4.47, "lower_mark_eV": -6.4, "upper_mark_eV": -1.0}, "Nb 4d": {"electrons_per_atom": 2.5, "centre_eV": -3.79, "lower_mark_eV": -5.6, "upper_mark_eV": -1.9}, "O 2p": {"electrons_per_atom": 5.0, "centre_eV": -2.41, "lower_mark_eV": -4.9, "upper_mark_eV": -0.7}}, "shares_within_0.3_eV_of_the_valence_band_top_percent": {"O 2p": 64, "Co 3d": 30, "Nb 4d": 2, "Ba 5d": 1, "the rest": 2}, "shares_within_0.3_eV_of_the_conduction_band_bottom_percent": {"Co 3d": 71, "O 2p": 22, "Nb 4d": 5, "Ba 5d": 1, "the rest": 1}, "shares_of_the_highest_filled_state_percent": {"O 2p": 67, "Co 3d": 28, "Ba 5d": 1, "Nb 4d": 1, "the rest": 2}, "shares_of_the_lowest_empty_state_percent": {"Co 3d": 72, "O 2p": 18, "Nb 4d": 7, "Ba 5d": 1, "the rest": 2}}, "structure": {"cell": {"a": 6.88, "b": 9.598, "c": 7.525, "beta": 111.66}, "sites": [["Ba", "4e", 0, 0.3306, 0.25], ["Co", "4e", 0, 0.6842, 0.25], ["Nb", "4a", 0, 0, 0], ["O", "4e", 0, 0.0559, 0.25], ["O", "8f", 0.0824, 0.1935, 0.5966], ["O", "8f", 0.1987, 0.4377, 0.9127]], "relaxed_in": "r²SCAN+U (U = 2.3 eV on Co)", "starting_structure": "a calculated one from the Alexandria database"}, "ground_state": {"method": "r²SCAN+U", "program": "our DFT code", "energy_above_hull_meV_per_atom": 96, "magnetic_order": "antiferromagnetic"}, "notes_on_the_results": {"notes": ["The highest energy at which Ba 5p holds most of the states is −10.23 eV, and the next band begins 3.65 eV above that.", "The remaining notes are on the crystal's structure and ground state.", "The electrons with a U may settle in several states, and this is the lowest that a search found in this cell."]}, "run_times": {"this_property": ["Our DFT code, r²SCAN+U single point with density of states, 2 runs (32 atoms, 48 k-points, 432-point k-mesh for the density of states, spin-polarised): 5.5 to 7.2 min each on 16 vCPUs (AMD EPYC).", "Of these, the runs added for the analysis of the shells (methods run: r²SCAN+U) used 88 vCPU-minutes.", "Of these, the runs added for the analysis of the band edges (methods run: r²SCAN+U) used 1.9 vCPU-hours.", "A calculation may also rest on runs that weren't added for it."]}}